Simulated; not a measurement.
{"formula": "HgCd3Te4", "space_group": "I-42m", "property": "band gap under pressure", "method": {"name": "r²SCAN+rVV10, from cells of slightly less and more volume with the shape and atoms relaxed, at 0 K", "program": "dft", "known_error": "In our tests of r²SCAN on nine mostly stiff crystals without moments, the gap's dE/d ln V was on average 1.0 eV from the measured one and its dE/dP 7 meV per GPa, though a soft crystal's error per GPa can be many times that."}, "notes": ["The slopes leave out spin–orbit coupling, which can change them.", "The remaining notes are on the crystal's structure and ground state.", "Without spin–orbit coupling, a narrow gap in r²SCAN+rVV10 of a compound of Sb, Te, Hg or Tl can be too wide as well as too narrow.", "With spin–orbit coupling a gap in r²SCAN+rVV10 is usually too narrow, so it needn't be nearer the real one than the gap without."], "values": {"gap_slope_with_pressure_meV_per_GPa": 68.7, "gap_slope_with_log_volume_eV": -2.94, "least_direct_gap_slope_with_log_volume_eV": -2.94, "hydrostatic_bulk_modulus_GPa": 42.9}, "structure": {"cell": {"a": 6.518, "c": 13.042}, "sites": [["Hg", "2a", 0, 0, 0], ["Cd", "2b", 0, 0, 0.5], ["Cd", "4d", 0, 0.5, 0.25], ["Te", "8i", 0.2494, 0.2494, 0.3747]], "relaxed_in": "r²SCAN+rVV10", "starting_structure": "a calculated one from the Alexandria database"}, "ground_state": {"method": "r²SCAN+rVV10", "program": "dft", "energy_above_hull_meV_per_atom": 3, "band_gap_eV": 0.74, "band_gap_with_spin_orbit_eV": 0.49, "magnetic_order": "none"}, "notes_on_the_results": {"notes": ["With 2% less and more volume (steps of 0.02 in ln V), and the shape and atoms relaxed, the pressure changes by +0.90 and −0.82 GPa, which is a bulk modulus of 42.9 GPa. Each 1% of volume changes a by 0.34% and c by 0.33%.", "The r²SCAN+rVV10 gap changes by +59 meV when squeezed and by −59 meV when stretched, so dE/d ln V is −2.94 eV and dE/dP is 68.7 meV per GPa.", "The gap stays direct, so the least direct gap has nearly the same slope."]}, "run_times": {"this_property": ["r²SCAN+rVV10 relaxation in a fixed cell, 5 runs (8 atoms, 147 k-points): from 8 s (1 step) to 10 s (2 steps) on 16 vCPUs (AMD EPYC), summing to 44 s.", "r²SCAN+rVV10 single point with band energies, 3 runs (8 atoms, 75 k-points, bands at 31 k-points): 18 to 20 s each on 4 vCPUs (AMD EPYC), summing to 56 s.", "Together these used 15 vCPU-minutes."]}}